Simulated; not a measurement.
{"formula": "V3Mn2", "space_group": "P4/mmm", "property": "optical response and colour of a metal", "method": {"name": "r²SCAN", "program": "dft", "known_error": "In our tests on 21 metals, its reflectance near 633 nm missed the measured one by 4 percentage points in the median, but by 19 to 28 in copper, TiN and AuAl₂, and in an earlier test by 38 in VN."}, "notes": ["The spectrum is that of independent particles, without local fields or spin–orbit coupling. The free electrons' damping isn't calculated, but taken as 0.1 eV. The transitions between bands are smeared by 0.1 eV, and their lifetimes, which would smooth peaks and dips, are left out.", "A reflectance is a flat surface's at normal incidence, and the colour is that of its mirror reflection in daylight. They and ε are means over polarisations. The film is free-standing and has that mean ε, and the sunlight is AM1.5G. The sphere is far smaller than the wavelength, and a value for a range is a mean over photon energy. The dip is the lowest clear local minimum from 390 to 750 nm, and its place is only rough.", "These are the figures of the magnetic order that is given, and can change much with that order. The plasma energy and colour can be far off if the moments are false.", "The lowest plasmon is taken as the first energy at which ε₁ rises through zero with an ε₂ under 2, or under 5 if that zero is sharp. The strongest peak of energy loss can lie far higher. Over 8 eV ε₁ often grazes zero, so the plasmon can be many eV wide, and another zero could have counted. Its energy hasn't been tested against measurement.", "The remaining notes are on the crystal's structure and ground state.", "r²SCAN can give a metal moments that are too large, or that the real one lacks, and can choose the wrong order.", "r²SCAN's large moments on V made several metals' volumes over 5% too large in our tests."], "caution": "The crystal's structure or ground state is in some doubt; see the notes after the results.", "structure": {"cell": {"a": 2.956, "c": 14.862}, "sites": [["V", "1a", 0, 0, 0], ["V", "1d", 0.5, 0.5, 0.5], ["V", "2g", 0, 0, 0.1997], ["V", "2g", 0, 0, 0.3979], ["Mn", "2h", 0.5, 0.5, 0.0995], ["Mn", "2h", 0.5, 0.5, 0.2978]], "relaxed_in": "r²SCAN", "starting_structure": "a calculated one from the Alexandria database"}, "values": {"unscreened_plasma_energy_of_free_electrons_eV": 4.02, "least_unscreened_plasma_energy_over_polarisations_eV": 2.88, "polarisation_of_plasmon_and_onset": "across c", "lowest_plasmon_eV": 10.31, "interband_onset_eV": null, "reflectance_percent": {"450 nm": 50, "550 nm": 51, "633 nm": 50, "650 nm": 50}, "permittivity_at_633_nm": {"ε1": 6.0, "ε2": 20}, "dip_in_reflectance": {"wavelength_nm": 470, "reflectance_percent": 50}, "interband_ε2": {"0.5 eV": 66, "0.75 eV": 57, "1 eV": 35, "1.25 eV": 25, "1.5 eV": 23, "2 eV": 20, "3 eV": 24, "5 eV": 9.2}, "colour_CIELAB": {"L*": 76, "a*": 0, "b*": 0, "C*": 0}, "sunlight_absorbed_by_an_opaque_piece_percent": 42, "daylight_through_a_10_nm_film_percent": 21, "width_of_hyperbolic_range_eV": 0.0, "absorption_of_a_small_sphere_in_water_um2_per_um3": {"400 to 700 nm": 9.7, "700 to 1350 nm": 5.4}, "mean_interband_ε2_from_800_to_2500_nm": 39}, "ground_state": {"method": "r²SCAN", "program": "dft", "energy_above_hull_meV_per_atom": 8, "magnetic_order": "ferrimagnetic"}, "notes_on_the_results": {"notes": ["The free electrons' plasma energy is 4.02 eV (4.5 across c and 2.9 along c). The plasmon is given for light polarised across c, where the crystal conducts best. That polarisation's ε₁ first rises through zero at 1.54 eV, but with an ε₂ of 21 that is too damped to count as a plasmon. The lowest zero that is sharp, or has little loss, is the plasmon at 10.31 eV.", "Up to 8 eV, the mean ε₂ of the transitions between bands has local peaks of 28 at 3.3 eV and 5.1 at 7.4 eV. For light polarised across c, the ε₂ of the transitions between bands is already over 1 at 0.3 eV, the lowest energy that is looked at, so no onset is given. A clear window, in which it stays under 1 just above the plasmon, is looked for only where the plasmon lies under 5 eV.", "At 633 nm, depending on the polarisation, it reflects 49% across c and 53% along c, a contrast of 4 points.", "The absorption of a small sphere of it in water has no strong, clear peak between 0.5 and 5 eV, but rises to 43 μm² per μm³ by 5 eV. The sphere's plasmon needs ε₁ near −3.5 and a small ε₂.", "From 1.25 eV to 1.53 eV, ε₁ is negative for one polarisation and positive for another. But to count as hyperbolic it has to be larger in size than ε₂ in both, and no such range is 0.05 eV wide. Within that stretch it comes nearest at 1.34 eV, where ε is −3.9 + 24i across c and 4.2 + 25i along c.", "The remaining notes are on the crystal's structure and ground state.", "Learned potentials relaxed some other structures of this formula and put them higher, and DFT didn't calculate them, so one may still be lower."]}, "run_times": {"this_property": ["r²SCAN single point with independent-particle optics (10 atoms, 676 k-points, 338-point k-mesh for the optics, 164 bands, k·p interpolation between the k-points, spin-polarised): 3.9 min on 4 vCPUs (AMD EPYC)."]}}